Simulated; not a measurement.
{"formula": "Y4CrOS6", "space_group": "Pmn2_1", "property": "orbital make-up of the electronic states", "method": {"name": "r²SCAN, with Löwdin's projections of the states", "program": "our DFT code", "known_error": "In our tests on 61 crystals, our DFT code and VASP agreed within 0.05 eV on a centre and 1 point on a share nine times in ten, but another choice of orbitals often changes a share by 10 to 60% of itself, and typically moves a centre by 0.1 eV, or by 0.3 for an early metal's d and 0.7 for a metal's p."}, "notes": ["Our DFT code projects the states on free atoms' orbitals, made orthogonal by Löwdin's method, and our own script averages over energy, so counts and shares are approximate.", "A shell's centre is the mean energy of the middle 80% of its filled states, over all its element's atoms, and its marks are the means around their 10% and 90% points. Its count includes its share of the bonds, so a formally empty shell has one too.", "What a shell has below the lowest energy that is counted, as in the 2s bands of N, O and F, is left out, so its count can be short.", "Energies are from the valence-band top, and states are counted down to −12 eV. A shell may have gaps between its marks, so its centre is a mean and needn't be a level. Weight in a distant band can pull a mark far out, and the centre too.", "The shares of the highest filled and the lowest empty state are means over any states that are degenerate with them. Those within 0.3 eV can differ, since a flatter band nearby can outweigh that state.", "The rest of the states lies in shells that aren't named, such as most elements' outer s, or in no orbital, as between the atoms. Most metals' empty p shells aren't projected on, so their neighbours' counts and shares take in part of that weight.", "The d shell of Y is wide enough to take in part of the neighbours' states, so its weight in the filled states can be too high.", "The remaining notes are on the crystal's structure and ground state.", "r²SCAN can choose the wrong magnetic order, or give one to a crystal that really has none.", "r²SCAN puts the magnetic metals Cr, Fe and Co too low in energy beside many of their compounds, so this crystal's energy above the hull may be too high."], "caution": "The crystal's structure or ground state is in some doubt; see the notes after the results.", "structure": {"cell": {"a": 9.067, "b": 15.716, "c": 6.538}, "sites": [["Y", "2a", 0, 0.0496, 0], ["Y", "2a", 0, 0.45, 0.4601], ["Y", "2a", 0, 0.5836, 0.9908], ["Y", "2a", 0, 0.8996, 0.5306], ["Y", "4b", 0.1999, 0.6506, 0.4628], ["Y", "4b", 0.2072, 0.8545, 0.9946], ["Cr", "2a", 0, 0.252, 0.8199], ["Cr", "2a", 0, 0.2531, 0.3192], ["O", "2a", 0, 0.5823, 0.3333], ["O", "2a", 0, 0.9162, 0.8688], ["S", "2a", 0, 0.1256, 0.6175], ["S", "2a", 0, 0.3772, 0.0533], ["S", "2a", 0, 0.7171, 0.7374], ["S", "2a", 0, 0.7779, 0.2473], ["S", "4b", 0.1858, 0.1873, 0.0983], ["S", "4b", 0.187, 0.3113, 0.5658], ["S", "4b", 0.1942, 0.9818, 0.2902], ["S", "4b", 0.2008, 0.5176, 0.7358]], "relaxed_in": "r²SCAN", "starting_structure": "a guess, made by putting other elements into another crystal's structure, and relaxing or resizing it with learned potentials"}, "values": {"filled_shells": {"Y 4d": {"electrons_per_atom": 1.4, "centre_eV": -4.08, "lower_mark_eV": -5.8, "upper_mark_eV": -2.2}, "Cr 3d": {"electrons_per_atom": 4.7, "centre_eV": -2.29, "lower_mark_eV": -4.8, "upper_mark_eV": -0.5}, "O 2p": {"electrons_per_atom": 4.9, "centre_eV": -5.19, "lower_mark_eV": -5.9, "upper_mark_eV": -3.5}, "S 3p": {"electrons_per_atom": 4.8, "centre_eV": -3.62, "lower_mark_eV": -5.4, "upper_mark_eV": -2.0}}, "shares_within_0.3_eV_of_the_valence_band_top_percent": {"Cr 3d": 57, "S 3p": 29, "Y 4d": 8, "the rest": 6}, "shares_within_0.3_eV_of_the_conduction_band_bottom_percent": {"Cr 3d": 55, "S 3p": 23, "Y 4d": 14, "the rest": 8}, "shares_of_the_highest_filled_state_percent": {"Cr 3d": 54, "S 3p": 33, "Y 4d": 8, "the rest": 5}, "shares_of_the_lowest_empty_state_percent": {"Cr 3d": 58, "S 3p": 17, "Y 4d": 17, "the rest": 7}}, "ground_state": {"method": "r²SCAN", "program": "our DFT code", "energy_above_hull_meV_per_atom": 60, "magnetic_order": "ferrimagnetic"}, "notes_on_the_results": {"notes": ["The remaining notes are on the crystal's structure and ground state.", "The crystal's relaxation began in space group P6_3mc with 24 atoms in the primitive cell, and didn't keep that symmetry.", "Its opposed Cr moments are equal, as in an antiferromagnet, and it counts as ferrimagnetic only because no symmetry relates their sites.", "Against the structure on which the magnetic orders were first compared, the lowest one's relaxation shifts atoms by up to 0.30 Å.", "Without a U, the gap in r²SCAN of a compound with moments on an open d shell can be several times too narrow."]}, "run_times": {"this_property": ["Our DFT code, r²SCAN single point with density of states (48 atoms, 60 k-points, 216-point k-mesh for the density of states, spin-polarised): 18 min on 16 vCPUs (AMD EPYC)."]}}